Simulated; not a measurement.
{"material": "amorphous Si₆₀La₁₉Al₁₁B₁₀ oxynitride with 53% N", "family": "silicate glasses and oxynitrides", "design": {"base": "Si", "second": "Al", "second_percent": 11, "third": "La", "third_percent": 19, "fourth": "B", "fourth_percent": 10, "nitrogen": 53}, "nominal_atomic_percent": {"Al": 4.54, "B": 4.13, "La": 7.84, "N": 31.13, "O": 27.6, "Si": 24.76}, "method": "One cell of this glass, which learned potentials quenched from the melt and DFT then relaxed. One cell's values scatter about the glass's. Springs kept the hot anions from pairing. So fast a quench leaves more disorder than a real glass has, and the composition may really crystallise or unmix. VASP then calculated the cells in r²SCAN+rVV10 at one k-point, without spin. A cell counts as relaxed if no force is over 0.15 eV/Å. A learned potential proposes how the ions follow a strain or a field, and directions in which it slides are pinned. That can leave one cell's modulus a fifth too high. The moduli are Voigt's averages, an upper bound. Neighbours are counted within 1.32 times the cation's usual distance to its three nearest anions, and their means are over the cations. The mean bond length averages each kind of bond's median. The formation energy is from the elements' crystals and molecules, whose runs had their own cutoff and k-meshes, with no correction. The electrons' responses are plain r²SCAN's. The spectrum is of independent electrons on a finer mesh, with the empty bands raised by HSE06's shift. Tauc's line is fitted where α is 30,000 to 200,000 per cm, and no gap is given where it ends well below the cells' lowest transitions. The index is at 633 nm, from ε∞ in a finite field, with that spectrum's dispersion.", "check_against_measurements": {"summary": "Against measurements on dense films and bulk glasses of oxides and oxynitrides, this method's mean error, and its root-mean-square error in a change, were: density 1% low and 5% (45 cases); Young's modulus 18% low and 21% (29 cases); index 1% high and 3% (34 cases); dielectric constant κ 3% low and 37% (76 cases); Tauc gap 13% low and 23% (31 cases, and 1 with no value). Over amorphous materials of all sorts, they were 1% high and 2% for 50 bond lengths, and 1% high and 13% for 53 coordination numbers. No formation energy or thermal conductivity was compared.", "properties": {"density": {"bar": "met", "least_change_taken_as_resolved": "12%"}, "Young's modulus": {"bar": "missed, with an error in a change of 21% (23% among films), against a bar of 11% and 64% for predicting no change", "least_change_taken_as_resolved": "26%"}, "refractive index": {"bar": "missed, with an error in a change of 4.1% among films, against a bar of 3.5% and 19% for predicting no change", "least_change_taken_as_resolved": "7%"}, "dielectric constant κ": {"bar": "missed, with an error in a change of 37% (45% among films), against a bar of 15% and 90% for predicting no change", "least_change_taken_as_resolved": "45%"}, "Tauc gap": {"bar": "missed, with an error in a change of 23%, against a bar of 9% and 39% for predicting no change", "least_change_taken_as_resolved": "26%"}, "mean bond length": {"bar": "missed, with an error in a change of 2.7% among films, against a bar of 2% and 22% for predicting no change", "least_change_taken_as_resolved": "4%"}, "mean coordination number": {"bar": "missed, with an error in a change of 13% (15% among films), against a bar of 10% and 69% for predicting no change", "least_change_taken_as_resolved": "17%"}}}, "atoms_in_the_cell": {"Al": 5, "B": 4, "La": 8, "N": 31, "O": 27, "Si": 24}, "density_g_per_cm3": 3.732, "youngs_modulus_gpa": 113.724, "mean_coordination": 4.463, "mean_bond_length_angstrom": 1.966, "formation_energy_ev_per_atom": -2.103, "static_dielectric_constant": 11.71, "refractive_index": 1.921, "tauc_gap_ev": 4.506, "bulk_modulus_gpa": 89.888, "shear_modulus_gpa": 44.108, "electronic_dielectric_constant": 3.594, "hse06_gap_between_levels_at_gamma_ev": 4.36, "failures": [], "structure_from_the_learned_potential": {"cubic_cell_side_angstrom": 10.824, "positions_angstrom": {"Al": [[3.958, 9.908, 4.006], [0.07, 10.165, 10.429], [5.788, 10.643, 7.66], [0.141, 5.513, 4.225], [0.421, 8.27, 2.481]], "B": [[6.085, 0.803, 5.081], [5.165, 5.62, 6.162], [3.791, 1.379, 8.961], [8.866, 3.733, 7.844]], "La": [[8.445, 0.113, 2.213], [4.636, 9.673, 0.638], [8.739, 9.182, 6.066], [6.342, 4.596, 9.156], [2.747, 2.874, 0.351], [7.838, 3.513, 4.704], [9.922, 5.435, 1.14], [3.764, 4.049, 3.938]], "N": [[4.112, 0.577, 7.783], [6.508, 1.087, 1.213], [8.209, 4.966, 7.664], [4.381, 1.152, 10.297], [3.766, 5.912, 5.9], [2.92, 2.519, 8.902], [1.53, 4.525, 7.577], [6.917, 0.582, 6.313], [9.008, 7.193, 10.643], [6.802, 8.44, 1.115], [3.827, 7.367, 0.647], [6.208, 7.139, 9.605], [0.34, 8.806, 6.386], [9.093, 0.688, 8.305], [0.636, 9.688, 3.748], [0.264, 8.708, 9.249], [9.948, 3.476, 8.772], [8.507, 6.961, 5.652], [2.941, 8.657, 4.937], [0.557, 9.772, 1.275], [10.311, 6.524, 8.017], [6.636, 1.415, 3.887], [9.644, 0.682, 5.586], [10.172, 6.957, 3.261], [1.531, 6.124, 5.151], [1.911, 0.233, 5.672], [4.654, 0.402, 5.107], [0.688, 1.879, 7.368], [8.177, 5.343, 3.254], [6.585, 10.667, 9.399], [7.188, 5.478, 0.635]], "O": [[7.735, 8.259, 3.608], [0.417, 4.165, 2.967], [0.643, 2.414, 4.72], [2.074, 7.091, 7.695], [1.154, 1.5, 2.34], [5.791, 6.323, 7.167], [4.217, 2.252, 2.453], [0.372, 1.071, 9.993], [5.73, 4.607, 5.451], [5.901, 6.462, 2.862], [1.392, 6.943, 1.77], [6.816, 2.525, 9.724], [3.015, 10.413, 2.529], [9.064, 10.364, 10.709], [4.136, 7.93, 8.77], [6.082, 8.941, 7.192], [9.449, 2.195, 2.816], [8.521, 8.849, 8.558], [3.057, 2.562, 6.186], [8.385, 2.763, 6.946], [9.968, 4.845, 5.572], [4.16, 5.273, 9.662], [3.078, 4.787, 1.65], [6.201, 3.73, 2.613], [0.734, 5.02, 10.264], [5.247, 9.109, 3.111], [3.464, 6.525, 3.291]], "Si": [[2.075, 2.897, 7.522], [5.825, 2.009, 2.477], [8.63, 6.844, 3.96], [2.925, 6.422, 1.698], [6.1, 1.251, 10.349], [9.216, 5.862, 6.677], [3.447, 0.878, 6.219], [0.259, 4.871, 8.746], [5.625, 7.697, 8.079], [8.248, 10.372, 9.303], [0.156, 2.542, 3.19], [4.389, 6.816, 10.01], [9.65, 7.778, 9.26], [2.211, 5.809, 6.704], [6.362, 8.028, 2.666], [10.461, 1.74, 8.704], [1.371, 10.627, 2.487], [2.95, 7.005, 4.746], [0.442, 1.203, 5.826], [6.826, 5.235, 2.235], [7.318, 7.147, 0.103], [8.496, 1.147, 6.745], [0.736, 7.981, 7.768], [1.427, 9.449, 5.261]]}}, "structure_relaxed_by_dft": {"cubic_cell_side_angstrom": 10.798, "positions_angstrom": {"Al": [[3.944, 9.889, 3.989], [0.081, 10.146, 10.406], [5.772, 10.616, 7.643], [0.149, 5.489, 4.213], [0.417, 8.237, 2.474]], "B": [[6.063, 0.804, 5.07], [5.169, 5.595, 6.135], [3.781, 1.378, 8.939], [8.847, 3.728, 7.848]], "La": [[8.413, 0.056, 2.199], [4.63, 9.655, 0.625], [8.703, 9.17, 6.027], [6.305, 4.582, 9.126], [2.707, 2.87, 0.354], [7.847, 3.466, 4.665], [9.891, 5.418, 1.144], [3.746, 4.034, 3.936]], "N": [[4.1, 0.573, 7.76], [6.479, 1.062, 1.211], [8.191, 4.959, 7.661], [4.364, 1.155, 10.28], [3.775, 5.893, 5.872], [2.919, 2.522, 8.883], [1.523, 4.519, 7.561], [6.897, 0.594, 6.31], [8.984, 7.174, 10.622], [6.798, 8.43, 1.118], [3.804, 7.371, 0.624], [6.186, 7.127, 9.576], [0.33, 8.784, 6.383], [9.069, 0.693, 8.298], [0.623, 9.648, 3.744], [0.282, 8.687, 9.238], [9.926, 3.471, 8.777], [8.487, 6.947, 5.649], [2.939, 8.644, 4.938], [0.556, 9.736, 1.272], [10.306, 6.506, 8.017], [6.615, 1.41, 3.875], [9.611, 0.679, 5.573], [10.147, 6.933, 3.256], [1.54, 6.102, 5.128], [1.899, 0.238, 5.652], [4.634, 0.409, 5.085], [0.685, 1.869, 7.36], [8.153, 5.328, 3.25], [6.566, 10.632, 9.384], [7.152, 5.469, 0.635]], "O": [[7.723, 8.246, 3.614], [0.43, 4.15, 2.95], [0.619, 2.415, 4.714], [2.088, 7.081, 7.668], [1.147, 1.494, 2.336], [5.797, 6.312, 7.132], [4.191, 2.244, 2.453], [0.381, 1.085, 9.992], [5.723, 4.564, 5.436], [5.884, 6.454, 2.865], [1.364, 6.908, 1.737], [6.803, 2.523, 9.7], [3.003, 10.379, 2.516], [9.051, 10.325, 10.683], [4.137, 7.952, 8.725], [6.104, 8.926, 7.158], [9.412, 2.196, 2.805], [8.51, 8.825, 8.533], [3.049, 2.566, 6.165], [8.376, 2.768, 6.934], [9.944, 4.829, 5.556], [4.126, 5.279, 9.598], [3.079, 4.777, 1.636], [6.185, 3.707, 2.604], [0.752, 4.972, 10.265], [5.253, 9.107, 3.116], [3.446, 6.547, 3.257]], "Si": [[2.07, 2.893, 7.508], [5.804, 1.996, 2.47], [8.613, 6.817, 3.964], [2.909, 6.411, 1.673], [6.083, 1.246, 10.328], [9.195, 5.844, 6.671], [3.432, 0.875, 6.2], [0.268, 4.861, 8.741], [5.631, 7.684, 8.046], [8.229, 10.343, 9.28], [0.148, 2.534, 3.179], [4.361, 6.82, 9.96], [9.64, 7.759, 9.25], [2.215, 5.792, 6.682], [6.352, 8.017, 2.666], [10.437, 1.745, 8.698], [1.357, 10.59, 2.487], [2.952, 6.994, 4.726], [0.434, 1.201, 5.817], [6.801, 5.218, 2.236], [7.295, 7.131, 0.103], [8.473, 1.154, 6.738], [0.745, 7.961, 7.759], [1.418, 9.422, 5.259]]}}, "run_times": ["melt and quench on the learned potential PET-MAD-S 1.6 (with VASP's single points, to correct its pressure), 6 runs (97 to 102 atoms): 6,629 to 8,364 s each on 4 vCPUs (AMD EPYC).", "r²SCAN+rVV10 relaxation in VASP, 6 runs (97 to 102 atoms): 216 to 596 s each on 16 vCPUs (AMD EPYC, Intel Xeon).", "r²SCAN response to a field in VASP, 4 runs (97 to 102 atoms): 894 to 2,101 s each on 16 vCPUs (AMD EPYC, Intel Xeon).", "r²SCAN+rVV10 force constants in VASP, 4 runs (97 to 102 atoms): 785 to 806 s each on 16 vCPUs (AMD EPYC).", "r²SCAN+rVV10 elastic constants in VASP, 6 runs (97 to 102 atoms): 825 to 1,651 s each on 16 vCPUs (AMD EPYC).", "HSE06 levels in VASP, 4 runs (97 to 102 atoms): 147 to 437 s each on 16 vCPUs (AMD EPYC, Intel Xeon).", "r²SCAN optical spectrum in VASP, 4 runs (97 to 102 atoms): 871 to 1,036 s each on 16 vCPUs (AMD EPYC)."]}